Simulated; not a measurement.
{"property": "core-level binding energies and their shifts (XPS)", "surface": "bare Cu(111)", "species": "SiH3Cl (chlorosilane), after a reaction on the surface. It is split into ClH2Si (bonded to the surface's Cu) and H (bonded to the surface's Cu). Within the adsorbate 1 Si–H bond opened.", "structure_from": "r²SCAN+rVV10 in our DFT code relaxed it, after a search with a learned potential. That search was for the whole adsorbate and met this product on the way, so other products may lie lower, and the barrier to it wasn't calculated. In that functional it lies at -1.24 eV from the clean slab and the free adsorbate.", "series": ["Core levels of the products of the adsorption of the chlorosilanes on bare Cu(111), changing the number of Cl", "Core levels of the products of the adsorption of SiH3Cl on the close-packed faces of bare metals, changing the metal", "Core levels of the products of the adsorption of SiH3Cl on the metals, nitrides and oxides that meet in selective deposition, changing the surface"], "slab": "The slab was cut from the bulk crystal, with 4 atomic layers. The lowest 2 are held at the bulk's places. Here its cell has 64 Cu, Si, 3 H and Cl in all, on 0.88 nm², which makes 1.14 of the added species per nm².", "definition": "A binding energy is the energy that takes one electron out of that atom's core shell, with the other electrons relaxed and the nuclei held, as in the main line of an X-ray photoelectron spectrum (XPS). It counts from the Fermi level. For a shift from a gas, the clean face's work function is added. A shift is this line less the other, so that a positive one is a higher binding energy. Its initial-state part is the change in the depth of the shell's Kohn–Sham level without a hole, and its final-state part is the rest, which is negative where the hole is better screened. Satellites, multiplets and vibrations are left out.", "method": "Plane-wave PAW DFT in VASP 6.6.1, in r²SCAN, RPBE and PBEsol, all on that one structure, with a cutoff of 450 eV, real-space projectors, Gaussian smearing of 0.15 eV, a shifted 4×4 mesh, and the Coulomb kernel cut off across the vacuum. The PAW files are Cu, Si_GW, H and Cl_GW. Each energy is the difference of two self-consistent total energies, with and without the hole (ΔSCF). The hole is spherical and has no spin, and the rest of the core is frozen. The runs have no spin. The electron goes to the Fermi level. Our own classical correction, for a charge and its mirror image with the calculated dipole, takes out the repulsion of the hole's periodic images. Charges are Bader's, from critic2, and count the hole's own. They're only a rough guide to a shift, since a hole makes its atom's basin swell, and the border between two atoms of one element moves easily. So a species' gain of Bader electrons overstates what the hole draws from the slab, most of all where its atom is bonded to the surface. A bond here is a distance within about 0.4 Å of the sum of two covalent radii. For H that is 0.3 Å, so a line's fragment may be named without an H that bridges to the surface.", "scale": "The calculation gives only differences, so each functional is made to match one measured line of each element, which no shift depends on: Si 2p3/2 at 107.1 eV in SiH4 gas (our estimate from the 107.3 eV that Ozaki et al., 2016 give for Si 2p, which we take for the doublet's centre); Cl 2p3/2 at 207.39 eV in HCl gas (as given by Beach, 1985); Cu 2p3/2 at 932.7 eV from the Fermi level in copper (as given by the X-Ray Data Booklet).", "known_errors": "Our lab check was on faces of metals, clean and with atoms or small molecules. r²SCAN missed 19 measured shifts of the substrate's own top atoms by 0.07 eV on average, or 20% of their mean size (RPBE by 0.06 eV and PBEsol by 0.06 eV), and by 0.1 at most, and had the right sign in 15 of the 15 of 0.2 eV or more. It missed 34 binding energies by 0.20 eV on average, or 0.05% (RPBE by 0.26 eV and PBEsol by 0.27 eV), and by 0.7 at most. In a change of those from one species or surface to another it missed by 0.29 eV, or 23% of the changes' mean size. That met our own marks. It had no case like this one, with such a species on this sort of substrate, so these values' errors may be larger. On the molecules by which we chose the PAW files, r²SCAN's shifts differed on average from those of all-electron PySCF, whose whole core relaxes, by 0.18 eV for Si (7%; 6 molecules; 0.11 eV in the final-state part alone), 0.09 eV for Cl (3%; 7 molecules; 0.03 eV in the final-state part alone) and 0.09 eV for Cu (16%; 3 molecules; 0.10 eV in the final-state part alone). In tests on Al, Cu or Ru, a line moved by 0.02 eV on average and 0.07 at most with the holes twice as far apart, at the same coverage (6 holes, in PBEsol); by 0.01 eV on average and 0.02 at most with a finer k-mesh (6 holes, in PBEsol); by 0.04 eV on average and 0.14 at most with a cutoff of 600 eV and exact projectors (6 holes, in r²SCAN). At the top of a tall species the holes' distance moved one by 0.11 eV. No thicker slab of a metal was tested. No shift of a surface species from a free molecule was checked against measurements, and such a one also has the error of the face's vacuum level. The lines are for this coverage, and include the field of the species in the other cells. In three PBEsol tests outside metals, a quarter of the coverage moved a line by 0.14 to 0.37 eV, or 14 to 27% of the species' change to the vacuum level. A line also depends on its structure: bonds 0.02 Å shorter moved one molecule's Hf 4f by 0.22 eV.", "substrate": {"about": "Its own lines are of a hole in a supercell of 64 atoms of the bulk crystal, at the slab's calculated lattice. The scales' crystals have lattices of their own, so even a pure metal's line can differ a little from the one that sets its scale.", "binding_energy_eV": {"Cu 2p3/2": {"r²SCAN": 932.8, "RPBE": 932.81, "PBEsol": 932.81}}, "clean_face's_work_function_eV": {"r²SCAN": 4.85, "RPBE": 4.61, "PBEsol": 4.92}, "work_function_with_the_species_in_r²SCAN_eV": 4.84}, "lines": [{"line": "Si 2p3/2", "atom": "Si1", "which_is": "Si in ClH2Si, bonded to 2 H and Cl, and to 3 Cu of the surface", "atoms_like_it_with_itself": 1, "bond_lengths_ang": {"H": [1.48, 1.6], "Cl": [2.12], "surface Cu": [2.27, 2.37, 2.76]}, "height_over_the_clean_face's_outermost_heavy_atom_ang": 1.9, "binding_energy_eV": {"r²SCAN": 100.27, "RPBE": 100.28, "PBEsol": 100.29}, "shifts": [{"from": "free SiH3Cl's Si bonded to 3 H and Cl", "eV": {"r²SCAN": -2.93, "RPBE": -3.08, "PBEsol": -2.78}, "initial-state_part_in_r²SCAN_eV": 0.56, "final-state_part_in_r²SCAN_eV": -3.49}], "in_r²SCAN": {"bader_charge_without_and_with_the_hole_e": [1.83, 0.91], "species'_gain_of_bader_electrons_with_the_hole": 1.03, "correction_for_the_hole's_images_already_included_eV": -0.01}}, {"line": "Cl 2p3/2", "atom": "Cl2", "which_is": "Cl in ClH2Si, bonded to Si", "atoms_like_it_with_itself": 1, "bond_lengths_ang": {"Si": [2.12]}, "height_over_the_clean_face's_outermost_heavy_atom_ang": 2.8, "binding_energy_eV": {"r²SCAN": 198.89, "RPBE": 198.9, "PBEsol": 198.87}, "shifts": [{"from": "free SiH3Cl's Cl bonded to Si", "eV": {"r²SCAN": -2.52, "RPBE": -2.71, "PBEsol": -2.49}, "initial-state_part_in_r²SCAN_eV": 0.41, "final-state_part_in_r²SCAN_eV": -2.93}], "in_r²SCAN": {"bader_charge_without_and_with_the_hole_e": [-0.74, -0.09], "species'_gain_of_bader_electrons_with_the_hole": 0.62, "correction_for_the_hole's_images_already_included_eV": -0.06}}, {"line": "Cu 2p3/2", "atom": "Cu3", "which_is": "surface Cu bonded to H and 9 Cu, and to Si of the species", "atoms_like_it_with_itself": 1, "bond_lengths_ang": {"H": [1.71], "Cu": "2.49 to 2.60", "species Si": [2.37]}, "height_over_the_clean_face's_outermost_heavy_atom_ang": 0.1, "binding_energy_eV": {"r²SCAN": 933.09, "RPBE": 933.1, "PBEsol": 933.11}, "shifts": [{"from": "the substrate's own line", "eV": {"r²SCAN": 0.29, "RPBE": 0.29, "PBEsol": 0.3}, "initial-state_part_in_r²SCAN_eV": 0.37, "final-state_part_in_r²SCAN_eV": -0.08}], "in_r²SCAN": {"bader_charge_without_and_with_the_hole_e": [0.04, 0.55], "correction_for_the_hole's_images_already_included_eV": 0.0}}, {"line": "Cu 2p3/2", "atom": "Cu4", "which_is": "surface Cu bonded to H and 9 Cu", "atoms_like_it_with_itself": 3, "bond_lengths_ang": {"H": [1.73], "Cu": "2.49 to 2.56"}, "height_over_the_clean_face's_outermost_heavy_atom_ang": 0.0, "binding_energy_eV": {"r²SCAN": 932.74, "RPBE": 932.75, "PBEsol": 932.76}, "shifts": [{"from": "the substrate's own line", "eV": {"r²SCAN": -0.06, "RPBE": -0.06, "PBEsol": -0.05}, "initial-state_part_in_r²SCAN_eV": -0.15, "final-state_part_in_r²SCAN_eV": 0.09}], "in_r²SCAN": {"bader_charge_without_and_with_the_hole_e": [0.09, 0.59], "correction_for_the_hole's_images_already_included_eV": 0.0}}, {"line": "Cu 2p3/2", "atom": "Cu5", "which_is": "surface Cu bonded to 9 Cu, and to Si of the species", "atoms_like_it_with_itself": 1, "bond_lengths_ang": {"Cu": "2.50 to 2.59", "species Si": [2.76]}, "height_over_the_clean_face's_outermost_heavy_atom_ang": 0.0, "binding_energy_eV": {"r²SCAN": 932.62, "RPBE": 932.61, "PBEsol": 932.61}, "shifts": [{"from": "the substrate's own line", "eV": {"r²SCAN": -0.19, "RPBE": -0.2, "PBEsol": -0.2}, "initial-state_part_in_r²SCAN_eV": -0.33, "final-state_part_in_r²SCAN_eV": 0.14}], "in_r²SCAN": {"bader_charge_without_and_with_the_hole_e": [0.08, 0.58], "correction_for_the_hole's_images_already_included_eV": 0.0}}, {"line": "Cu 2p3/2", "atom": "Cu6", "which_is": "surface Cu bonded to 9 Cu, and to Si of the species", "atoms_like_it_with_itself": 1, "bond_lengths_ang": {"Cu": "2.49 to 2.60", "species Si": [2.27]}, "height_over_the_clean_face's_outermost_heavy_atom_ang": 0.0, "binding_energy_eV": {"r²SCAN": 933.12, "RPBE": 933.12, "PBEsol": 933.12}, "shifts": [{"from": "the substrate's own line", "eV": {"r²SCAN": 0.32, "RPBE": 0.31, "PBEsol": 0.31}, "initial-state_part_in_r²SCAN_eV": 0.47, "final-state_part_in_r²SCAN_eV": -0.15}], "in_r²SCAN": {"bader_charge_without_and_with_the_hole_e": [-0.16, 0.37], "correction_for_the_hole's_images_already_included_eV": 0.0}}], "agreement_of_the_functionals": {"shifts_whose_sign_they_agree_on": 5, "shifts_whose_sign_they_disagree_on": 0, "other_shifts_within_0.1_eV_of_zero_in_one_or_more": 1, "their_mean_span": "0.09 eV, or 9% of the shifts' mean size"}, "clean_face's_top_atoms'_binding_energies_in_r²SCAN_eV": ["Cu bonded to 9 Cu, 0.0 Å deep: 932.48", "Cu bonded to 12 Cu, 2.0 Å deep: 932.77"], "structure": {"about": "In Å, with z along the outward normal. The atoms with lines are numbered, and the rest of the species and the slab's nearest atoms follow.", "cell_ang": [[10.07, 0.0, 0.0], [-5.035, 8.721, 0.0], [0.0, 0.0, 20.0]], "atoms": ["Si1 0.00 0.00 0.00", "Cl2 -1.68 0.95 0.87", "Cu3 -0.53 -1.35 -1.87", "Cu4 2.03 -1.30 -1.91", "Cu5 -1.79 0.91 -1.90", "Cu6 0.77 0.90 -1.94", "H 0.92 -0.19 1.15", "H -0.58 -1.48 -0.16", "H 3.27 -2.03 -0.96", "Cu 2.00 1.60 -3.98", "Cu 4.52 -1.30 -1.90", "Cu 2.01 3.07 -1.95", "Cu -1.79 -3.50 -1.96", "Cu -3.04 3.07 -1.96", "Cu 3.26 -3.47 -1.90", "Cu -3.01 1.59 -3.98", "Cu 0.76 -0.60 -3.96", "Cu -0.51 1.59 -3.99", "Cu 0.74 -3.52 -1.98", "Cu 3.27 0.90 -1.97", "Cu -4.30 0.88 -1.97", "Cu -0.51 -2.75 -3.97", "Cu -0.51 3.08 -1.96", "Cu -1.75 -0.58 -3.95", "Cu 3.27 -0.58 -3.99", "Cu 2.01 -2.76 -3.99", "Cu -3.06 -1.31 -1.98", "Cu 0.75 3.77 -3.98", "Cu -1.76 3.80 -3.96", "Cu -3.02 -2.76 -3.99", "Cu -5.54 -2.76 -3.99", "Cu -4.30 -0.59 -3.97"]}, "run_times": ["the ground state of a slab in VASP, in PBEsol and then RPBE and then r²SCAN (69 atoms): 1,765 s on 16 vCPUs (AMD EPYC).", "a core hole of a slab in VASP, in PBEsol and then RPBE and then r²SCAN, 6 runs (69 atoms): 1,289 to 2,422 s each on 16 vCPUs (AMD EPYC, Intel Xeon)."]}